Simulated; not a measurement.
{"formula": "La2Rh3PdP4", "space_group": "P-4m2", "property": "orbital make-up of the electronic states", "method": {"name": "r²SCAN, with Löwdin's projections of the states", "program": "our DFT code", "known_error": "In our tests on 61 crystals, our DFT code and VASP agreed within 0.05 eV on a centre and 1 point on a share nine times in ten, but another choice of orbitals often changes a share by 10 to 60% of itself, and typically moves a centre by 0.1 eV, or by 0.3 for an early metal's d and 0.7 for a metal's p."}, "notes": ["Our DFT code projects the states on free atoms' orbitals, made orthogonal by Löwdin's method, and our own script averages over energy, so counts and shares are approximate.", "A shell's centre is the mean energy of the middle 80% of its filled states, over all its element's atoms, and its marks are the means around their 10% and 90% points. Its count includes its share of the bonds, so a formally empty shell has one too.", "Energies are from the Fermi level, and states are counted down to −12 eV, or −17 for La 5d and P 3p. A shell may have gaps between its marks, so its centre is a mean and needn't be a level. Weight in a distant band can pull a mark far out, and the centre too.", "Densities of states are of both spins, and are converged to about 5%, except beside narrow peaks and in dips. Those at the Fermi level are averaged over about 0.1 eV, so beside a steep edge they take in its tail.", "The rest of the states lies in shells that aren't named, such as most elements' outer s, or in no orbital, as between the atoms. Most metals' empty p shells aren't projected on, so their neighbours' counts and shares take in part of that weight.", "The d shell of La is wide enough to take in part of the neighbours' states, so its weight in the filled states and at the Fermi level can be too high.", "The f shell of La is empty in the free atom, so its count is mixed in from other states, and its weight in the filled states and at the Fermi level depends much on the projection."], "caution": "The crystal's structure or ground state is in some doubt; see the notes after the results.", "values": {"filled_shells": {"La 5d": {"electrons_per_atom": 2.3, "centre_eV": -3.06, "lower_mark_eV": null, "upper_mark_eV": -0.5}, "La 4f": {"electrons_per_atom": 0.2, "centre_eV": -2.14, "lower_mark_eV": -6.1, "upper_mark_eV": -0.3}, "Rh 4d": {"electrons_per_atom": 8.3, "centre_eV": -3.17, "lower_mark_eV": -5.8, "upper_mark_eV": -1.1}, "Pd 4d": {"electrons_per_atom": 9.2, "centre_eV": -3.67, "lower_mark_eV": -5.4, "upper_mark_eV": -1.7}, "P 3p": {"electrons_per_atom": 3.5, "centre_eV": -4.26, "lower_mark_eV": -6.5, "upper_mark_eV": -1.0}}, "states_at_the_fermi_level_per_eV_per_atom": 0.48, "mean_states_per_eV_per_atom_in_ranges_from_the_fermi_level": {"−1.5 to 0 eV": 0.6, "−0.3 to 0 eV": 0.58, "0 to 0.3 eV": 0.45, "0 to 1.5 eV": 0.34}, "shares_at_the_fermi_level_percent": {"Rh 4d": 36, "P 3p": 25, "La 5d": 17, "Pd 4d": 10, "La 4f": 4, "the rest": 8}, "states_at_the_fermi_level_per_eV_per_atom_of_its_element": {"La 5d": 0.42, "La 4f": 0.084, "Rh 4d": 0.57, "Pd 4d": 0.46, "P 3p": 0.3}}, "structure": {"cell": {"a": 4.252, "c": 9.529}, "sites": [["La", "2g", 0, 0.5, 0.2573], ["Rh", "1a", 0, 0, 0], ["Rh", "2g", 0, 0.5, 0.6074], ["Pd", "1b", 0.5, 0.5, 0], ["P", "1c", 0.5, 0.5, 0.5], ["P", "1d", 0, 0, 0.5], ["P", "2g", 0, 0.5, 0.8617]], "relaxed_in": "r²SCAN", "starting_structure": "a calculated one from the Alexandria database"}, "ground_state": {"method": "r²SCAN", "program": "our DFT code", "energy_above_hull_meV_per_atom": 21, "magnetic_order": "ferromagnetic", "kind_of_order_is_decided_in_this_method": false}, "notes_on_the_results": {"notes": ["Part of La 5d lies far down, among the s bands, which pull its lower mark down to −9.4 eV, so that isn't given as a value.", "Within 1.5 eV of the Fermi level the density of states, per eV and atom and averaged over about 0.1 eV, is highest (0.79) at the lower end of that range. Within 1.5 eV of the Fermi level it is lowest (0.23) at +1.25 eV.", "The remaining notes are on the crystal's structure and ground state.", "The magnetic order is undecided, since the lowest states are too close to rank with confidence. DFT often gives a metal weak moments that the real one lacks, so this one's may not be real."]}, "run_times": {"this_property": ["Our DFT code, r²SCAN single point with density of states, 2 runs (10 atoms, 1,792-point k-mesh for the density of states, spin-polarised): 71 s (256 k-points) and 2.0 min (1,014 k-points) on 16 vCPUs (AMD EPYC)."]}}